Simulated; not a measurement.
{"formula": "Rb2MoO4", "space_group": "C2/m", "property": "effective masses", "method": {"name": "r²SCAN without spin–orbit coupling or phonons, as the bare bands' conductivity masses, averaged over each edge's carriers at 300 K", "program": "The DFT code and BoltzTraP2 26.3.1"}, "notes": ["A carrier's mass is the harmonic mean over directions.", "The distance to the next band is the least at one k-point, among the states within 0.1 eV of the edge.", "A density-of-states mass gives the effective density of states at 300 K, and can lie under the conductivity mass where a band isn't parabolic.", "Coordinates of k are in the reciprocal axes of the conventional cell.", "The remaining notes are on the crystal's structure and ground state.", "In a wide-gap oxide of Ti, V, Nb, Ta, Mo or W, the gap in r²SCAN is typically 0 to 15% below the measured edge of absorption, by our tests."], "caution": "Some of these results are doubtful; see the notes after them.", "structure": {"cell": {"a": 12.849, "b": 6.233, "c": 7.853, "beta": 115.66}, "sites": [["Rb", "4i", 0.012, 0, 0.2381], ["Rb", "4i", 0.3441, 0, 0.2547], ["Mo", "4i", 0.3258, 0, 0.7783], ["O", "4i", 0.1754, 0, 0.6282], ["O", "4i", 0.4093, 0, 0.6483], ["O", "8j", 0.1421, 0.2682, 0.078]], "relaxed_in": "r²SCAN", "starting_structure": "a measured one from the Crystallography Open Database"}, "values": {"electron_mass_mₑ": 3.1, "electron_masses_by_direction_mₑ": {"along b": 2.0, "along a": 2.2, "normal to the ab plane": 48}, "electron_density_of_states_mass_mₑ": 3.8, "effective_density_of_conduction_states_at_300_K_per_cm3": 1.9e+20, "conduction_bottom_at": "zone-boundary point k = (0, 0, 0.5)", "distance_to_the_next_conduction_band_eV": 0.08, "hole_mass_mₑ": 6.9, "hole_masses_by_direction_mₑ": {"at 32° from the normal to the bc plane": 4.8, "at 32° from c": 7.0, "along b": 12}, "hole_density_of_states_mass_mₑ": 5.4, "effective_density_of_valence_states_at_300_K_per_cm3": 3.1e+20, "valence_top_at": "zone-boundary point k = (1, 0, −0.5)", "distance_to_the_next_valence_band_eV": 0.06}, "ground_state": {"method": "r²SCAN", "program": "dft", "energy_above_hull_meV_per_atom": 0, "magnetic_order": "none"}, "notes_on_the_results": {"on_the_method": {"known_error": "We have no test on bands as narrow as its electrons' and holes', whose masses depend strongly on the functional, and whose real carriers often hop as small polarons."}}, "run_times": {"this_property": ["r²SCAN single point with band energies, 4 runs (14 atoms, 36 k-points): from 5 s (bands at 59 k-points) to 13 s (bands at 289 k-points) on 16 vCPUs (AMD EPYC), summing to 41 s.", "r²SCAN single point with band energies (14 atoms, 36 k-points, bands at 34 k-points): 16 s on 4 vCPUs (AMD EPYC).", "BoltzTraP2, band interpolation and Boltzmann transport (14 atoms, 11 bands, 342 irreducible k-points): 8 s on 4 vCPUs (AMD EPYC).", "Together these used 13 vCPU-minutes."]}}